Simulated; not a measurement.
{"formula": "TlBS3", "space_group": "P2_1/c", "property": "band gap", "method": {"name": "HSE06, without phonons or spin–orbit coupling, but for the values that name the coupling", "program": "dft", "known_error": "In our tests on 150 semiconductors to which it gave 1 to 4 eV, HSE06 missed the measured gap by 0.3 eV on average, and was up to about 1 eV too narrow in ionic ones."}, "notes": ["HSE06's band edges were sought on its k-mesh, at points where the ground state's bands lie at or near their edges, and where its own levels pointed to a narrower gap. So a place that symmetry doesn't fix is usually taken from those bands, and is only rough.", "The change that spin–orbit coupling makes to the gap is from HSE06 made self-consistent with it.", "In our tests on 16 gaps under 4 eV, HSE06 with the coupling was 0.2 eV narrower than measured on average, and it can be 1 eV narrower in an ionic crystal.", "Coordinates of k are in the reciprocal axes of the conventional cell."], "structure": {"cell": {"a": 6.954, "b": 11.937, "c": 5.796, "beta": 113.43}, "sites": [["Tl", "4e", 0.2485, 0.087, 0.2737], ["B", "4e", 0.1997, 0.7298, 0.1416], ["S", "4e", 0.0347, 0.6967, 0.7973], ["S", "4e", 0.31, 0.5962, 0.3299], ["S", "4e", 0.4441, 0.6816, 0.6694]], "relaxed_in": "r²SCAN", "starting_structure": "a measured one from the Crystallography Open Database"}, "values": {"band_gap_eV": 2.58, "gap_type": "indirect", "valence_top_at": "Γ", "conduction_bottom_at": "near k = (0.12, 0.03, 0.29)", "least_direct_gap_eV": 2.8, "least_direct_gap_at": "near k = (0.05, 0, 0.25)", "band_gap_with_spin_orbit_eV": 2.46, "least_direct_gap_with_spin_orbit_eV": 2.68}, "ground_state": {"method": "r²SCAN", "program": "dft", "energy_above_hull_meV_per_atom": 8, "band_gap_eV": 1.95, "band_gap_with_spin_orbit_eV": 1.84, "magnetic_order": "none"}, "run_times": {"this_property": ["HSE06 single point with band energies (20 atoms, 24 k-points, bands at 6 k-points): 26 s on 32 vCPUs (AMD EPYC).", "HSE06 single point with band energies (20 atoms, 10 k-points, bands at 3 k-points): 20 s on 16 vCPUs (AMD EPYC).", "HSE06+SOC single point with band energies (20 atoms, 10 k-points, bands at 3 k-points): 90 s on 32 vCPUs (AMD EPYC).", "Together these used 67 vCPU-minutes."]}}